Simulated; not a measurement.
{"formula": "MgIn6WO12", "space_group": "P-1", "property": "lattice thermal conductivity", "of": {"temperature_K": 300}, "method": {"name": "the phonons' Boltzmann equation with three-phonon, four-phonon and isotope scattering but none by spins, and wave-like tunnelling between branches, on forces from r²SCAN+U", "program": "The DFT code, phono3py 4.13 and FourPhonon 1.3, with our own scripts for the force constants", "known_error": "Our test against measurement left out runs that failed such a check."}, "notes": ["The crystal is taken as perfectly ordered, and any mixing of its elements on one kind of site, as in a solid solution, would usually lower the conductivity, and greatly if their masses differ widely.", "The forces are those of the antiferromagnetic state that was calculated, at 0 K. Heat that the spins carry is left out, and so is their scattering of phonons. That scattering would lower the lattice's part, above all where the spins are disordered. In our test at 300 K, MnF₂, MnO and MnTe, and NiO and Fe₂O₃ with a U, came out at 0.7 to 1.4 times their measured conductivities, but Cr₂O₃ at 3.4 times.", "An element's sites are numbered in the order in which the structure lists them.", "Wavevectors q are in the reciprocal axes of the conventional cell.", "The values leave out spin–orbit coupling.", "The remaining notes are on the crystal's structure and ground state.", "The crystal's structure is within 0.1 Å of space group R-3.", "The gap in r²SCAN+U may be too narrow, but a U on Mo or W can also open a gap in a crystal that is really a metal.", "The magnetic orders were compared without spin–orbit coupling, which is strong on W, and can change which is lowest.", "r²SCAN+U can choose the wrong magnetic order, or give one to a crystal that really has none.", "With a U, an order of the d orbitals can distort a crystal far more than it really does."], "caution": "Some of these results are doubtful; see the notes after them.", "structure": {"cell": {"a": 6.303, "b": 6.316, "c": 6.351, "alpha": 92.33, "beta": 91.85, "gamma": 91.74}, "sites": [["Mg", "1a", 0, 0, 0], ["In", "2i", 0.0569, 0.7613, 0.574], ["In", "2i", 0.2414, 0.4252, 0.9444], ["In", "2i", 0.4253, 0.9418, 0.2377], ["W", "1h", 0.5, 0.5, 0.5], ["O", "2i", 0.0433, 0.6879, 0.8964], ["O", "2i", 0.0967, 0.9524, 0.3101], ["O", "2i", 0.1993, 0.4241, 0.5811], ["O", "2i", 0.3079, 0.0959, 0.9568], ["O", "2i", 0.424, 0.8046, 0.5679], ["O", "2i", 0.4302, 0.5866, 0.1918]], "relaxed_in": "r²SCAN+U (U = 3 eV on W)", "starting_structure": "a calculated one from the Materials Project"}, "values": {"conductivity_W_per_m_K": null}, "ground_state": {"method": "r²SCAN+U", "program": "dft", "energy_above_hull_meV_per_atom": 57, "magnetic_order": "antiferromagnetic"}, "notes_on_the_results": {"notes": ["Those differ slightly, which adds to the error of any difference between the runs, and can by itself fail a check.", "The conductivity isn't settled, since the fitted force constants miss the cubic forces by 25.9%, where the limit is 25%. That is a failure of the fit, which in a magnet or a metal can come of the electrons changing their state as the atoms move.", "The solution itself came to 6.00 W/(m K), as a mean over directions. That and the figures below may be far off, and count as no values. The force constants were fitted to the forces in 70 randomly displaced supercells, with Born charges found by perturbation theory with PBEsol+U, on the crystal as relaxed in that, with a U of 6.2 eV on W.", "By direction, the solution came to 5.79 W/(m K) along a, 6.11 along b and 6.26 along c, and its principal values are 4.50, 6.62 and 6.89. The lowest lies 47° from the normal to b and c.", "The heat capacity is 2.60 MJ/(m³ K). In displacements as large as classical thermal motion's, the cubic forces are 16% of the harmonic ones. The strongest bonds set that figure, which says little of a loosely held atom. Over all the modes, most of which carry little heat, the phonons' widths are on average 2.5% of their frequencies. Four-phonon collisions make 4% of the scattering of those that carry the heat.", "Half of the heat is carried by phonons below 56 cm⁻¹, and nine tenths below 135, in a spectrum that reaches 684. Half is carried by free paths of over 61 nm, in modes that hold 0.45% of the heat capacity. Half is carried by phonons that are faster than 2.8 km/s, and half by those that live longer than 17 ps. These medians follow whichever modes still carry the heat, so more scattering can raise them.", "By frequency, 27% of the heat is carried below 40 cm⁻¹, and from there, in steps of 20 cm⁻¹, the shares are 28, 21, 7, 4, 4, 3 and 2%, with 5% above 180. By branch, counted from the lowest at each wavevector, the first 6 carry 24, 29, 26, 4, 1 and 1%, and the other 54 together 14%.", "These are the 8 modes with the largest shares of the heat on this mesh of 343 wavevectors, each with its number of equivalent wavevectors, its frequency, speed and lifetime, and their joint share: branch 3 at q = (0, 0, 1/7), ×2, 44 cm⁻¹, 5.8 km/s, 36 ps, 3.8%; branch 3 at q = (0, 1/7, 0), ×2, 45 cm⁻¹, 5.9 km/s, 34 ps, 3.7%; branch 3 at q = (1/7, 0, 0), ×2, 44 cm⁻¹, 5.8 km/s, 31 ps, 3.3%; branch 2 at q = (0, 1/7, 0), ×2, 24 cm⁻¹, 3.3 km/s, 80 ps, 2.9%; branch 2 at q = (1/7, 0, 0), ×2, 25 cm⁻¹, 3.4 km/s, 64 ps, 2.4%; branch 2 at q = (0, 0, 1/7), ×2, 23 cm⁻¹, 3.1 km/s, 73 ps, 2.3%; branch 1 at q = (0, 0, 1/7), ×2, 21 cm⁻¹, 2.8 km/s, 88 ps, 2.1%; branch 3 at q = (0, 1/7, −1/7), ×2, 64 cm⁻¹, 5.9 km/s, 22 ps, 2.1%. The modes nearest Γ also stand for the longer waves that the mesh misses, so their shares, and those of the lowest frequencies, depend on the mesh.", "It would be 4% higher without four-phonon scattering, the same with one isotope of each element, and the same by relaxation times. Tunnelling between modes gives 8% of it, or 0.49 W/(m K), which is left out of the shares of the heat above. Our own correction for the longest sound waves, which phono3py's mesh samples poorly, gives 17% of the conductivity. In grains of 100 nm, whose walls scatter every phonon, it is 3.76 W/(m K), or 63% as much. That includes 0.50 W/(m K) of tunnelling, which was calculated again with the walls' scattering added to the modes' widths. Of the heat in those grains, tunnelling aside, half is carried below 68 cm⁻¹ and nine tenths below 163, and the lowest three branches carry 66%. With tunnelling, the conductivity within such a grain is 3.68 W/(m K) along a, 3.79 along b and 3.90 along c. Tunnelling isn't calculated again for the mean values without four-phonon scattering and with one isotope of each element, but is held at 0.49 W/(m K).", "By the fitted force constants, the lowest optical mode at Γ is 93 cm⁻¹, with 80% of its kinetic energy on In (56% on In1 and 18% on In3) and 11% on O; and the lowest mode of the waves that double the cell, at q = (1/2, 0, 0), is 61 cm⁻¹, with 58% of its kinetic energy on In (31% on In3 and 24% on In2), 30% on W and 12% on O. A mode can be low because its atoms are heavy, so these shares needn't show which atom is held most loosely.", "A separate calculation of its harmonic spectrum, by frozen waves, found no imaginary mode at its own wavevectors.", "The remaining notes are on the crystal's structure and ground state.", "The crystal's relaxation began in space group R-3 with 20 atoms in the primitive cell, and didn't keep that symmetry.", "Learned potentials relaxed some other structures of this formula and put them higher, and DFT didn't calculate them, so one may still be lower.", "The lowest calculated mixture of competing phases rests on the fitted energy of W, with which that metal's compounds are usually off by 0.1 eV for each of its atoms, and seldom by over 0.3. Alloys and other metal-rich compounds of W are left out in r²SCAN+U, and one of them might lower the mixture."]}, "run_times": {"this_property": ["Drawing of randomly displaced supercells: 6 s on 4 vCPUs (Intel Xeon).", "r²SCAN+U single point, 70 runs (spin-polarised): from 1.7 min (120 atoms, 4 k-points) to 37 min (200 atoms, 9 k-points) on 16 vCPUs, summing to 14 h.", "r²SCAN+U single point, 3 runs (200 atoms, 12 k-points, spin-polarised): 19 to 35 min each on 32 vCPUs (Intel Xeon), summing to 89 min.", "r²SCAN+U single point (200 atoms, 4 k-points, spin-polarised): 49 min on 16 vCPUs (Intel Xeon).", "PBEsol+U single point, 4 runs (40 atoms, spin-polarised): from 7 s (24 k-points) to 60 s (96 k-points) on 16 vCPUs, summing to 2.3 min.", "PBEsol+U search for the lowest filling of the orbitals (40 atoms, 6 k-points, spin-polarised, light settings): 2.4 min on 4 vCPUs (AMD EPYC).", "PBEsol+U relaxation (40 atoms, 40 k-points, spin-polarised, 6 steps): 33 s on 16 vCPUs (AMD EPYC).", "PBEsol+U single point with band energies, 3 runs (40 atoms, 72 k-points, spin-polarised): from 21 s (bands at 15 k-points) to 4.0 min (bands at 143 k-points) on 16 vCPUs, summing to 4.8 min.", "PBEsol+U DFPT permittivity and Born charges with their ground state (40 atoms, 48 k-points, further k-points of its own for the field's response, spin-polarised): 6.2 min on 16 vCPUs (AMD EPYC).", "phono3py and FourPhonon, phonon Boltzmann transport with three-phonon scattering and randomly sampled four-phonon processes, after a fit of force constants to given forces (20 atoms, 343 three-phonon q-points): 20 min on 16 vCPUs (Intel Xeon).", "Together these used 289 vCPU-hours."]}}